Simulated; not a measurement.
{"formula": "SiO2", "space_group": "P3_221", "property": "a dopant's or impurity's charge states, levels and formation energy", "of": {"defect": "interstitial Pd"}, "series": ["Guests between the atoms in SiO2 (P3_221)", "Pd between the atoms in different crystals"], "results": {"r²SCAN": {"method": {"name": "r²SCAN supercell at one k-point, searched from several starting structures in PBEsol, with more supplied afterwards, corrected for its size, and set against HSE06's band edges, with the energies of the states that are stable or nearly so from a larger supercell of 162 atoms", "program": "VASP 6.6.1 for the supercells and the alignment of the band edges, and our DFT code for the host's permittivities, gap in HSE06 and competing phases, with our own scripts for the search, the relaxations and the size correction", "known_error": "As it's run here, against 10 measured levels of interstitials (all in Si or Ge), this method was 0.08 eV off on average, or 7% of the gap (18% at worst), where guessing mid-gap is 27% off. Any that it didn't find in the gap (2) count as at its edge. That passed our mark. As it's run here, against 33 measured levels of 4d and 5d metals on a site (21 in Si or Ge), this method was 0.18 eV off on average, or 14% of the gap (35% at worst), and mostly too high, where guessing mid-gap is 26% off. Any that it didn't find in the gap (5) count as at its edge. That passed our mark. The tests of the method as it's run here weren't blind: the calculation, and our rules for which values count, were refined after results on those cases had been seen, though nothing was fitted to them. Formation energies were checked only for 8 interstitial 3d metals in Si, and were 0.43 eV (16%) from measured ones on average, and mostly too low.", "formation_energies": "They are VASP's, all lowered by 0.16 eV, which is our DFT code's difference from it on single points at a charge of +1, each with its own elements. That is because VASP's PAW files here are lighter."}, "values": {"host_band_gap_in_HSE06_eV": 7.79, "stable_charges": [2, 1, 0, -2], "transition_levels": [{"charges": "+2/+1", "above_valence_band_eV": 1.24, "below_conduction_band_eV": 6.56}, {"charges": "+1/0", "above_valence_band_eV": 4.25, "below_conduction_band_eV": 3.54}, {"charges": "0/-2", "above_valence_band_eV": 6.28, "below_conduction_band_eV": 1.52}], "formation_energy_with_fermi_level_at_valence_band_top_eV": {"+3": -1.09, "+2": -1.59, "+1": -0.35, "0": 3.9, "-1": 10.57, "-2": 16.46}, "formation_energy_with_fermi_level_in_mid_gap_eV": 3.55, "growth_for_these_energies": {"favours_the_defect": "most", "chemical_potentials_from_elements_at_0_K_eV": {"Pd": 0.0}, "in_equilibrium_with": ["elemental Pd"]}, "unpaired_electrons": {"+2": 2, "+1": 1, "0": 0, "-2": 0}}, "bader_charges": {"method": "Bader's partition of r²SCAN's density in our DFT code, on VASP's structures and spins, in units of e. They are usually much smaller than formal charges.", "by_the_cell's_charge": {"+2": {"guest": 1.13, "nearest_neighbours": [{"element": "O", "count": 6, "mean_charge": -1.6, "in_the_perfect_crystal": -1.68}]}, "+1": {"guest": 0.64, "nearest_neighbours": [{"element": "O", "count": 4, "mean_charge": -1.64, "in_the_perfect_crystal": -1.68}]}, "0": {"guest": 0.01, "nearest_neighbours": [{"element": "Si", "count": 1, "mean_charge": 3.27, "in_the_perfect_crystal": 3.37}, {"element": "O", "count": 2, "mean_charge": -1.63, "in_the_perfect_crystal": -1.68}]}, "−2": {"guest": -0.98, "nearest_neighbours": [{"element": "Si", "count": 2, "mean_charge": 2.97, "in_the_perfect_crystal": 3.37}, {"element": "O", "count": 1, "mean_charge": -1.58, "in_the_perfect_crystal": -1.68}]}}}, "second_code": {"method": "Our DFT code repeated the stable states in r²SCAN as single points on VASP's structures and spins, with its own PAW files and its own energies of the elements. It then searched each for a lower electronic state, with the spin free and the atoms held. The structures, the band edges, any change in a larger supercell and any hydrogen-like estimate are taken from the first calculation, so those aren't checked.", "levels_above_valence_band": {"(+2/+1)": {"VASP_eV": 1.24, "dft_eV": 1.26, "difference_as_percent_of_the_gap": 0.3}, "(+1/0)": {"VASP_eV": 4.25, "dft_eV": 4.3, "difference_as_percent_of_the_gap": 0.6}, "(0/−2)": {"VASP_eV": 6.28, "dft_eV": 6.29, "difference_as_percent_of_the_gap": 0.1}}, "formation_energy_from_the_elements_in_mid_gap": {"VASP_eV": 3.7, "dft_eV": 3.55, "difference_as_percent": -4.2}, "search_by_charge": {"+2": "It found no state more than 0.05 eV lower.", "+1": "It found no state more than 0.05 eV lower.", "0": "It found no state more than 0.05 eV lower.", "−2": "It found no state more than 0.05 eV lower."}}, "g0w0": {"method": "Our DFT code ran G₀W₀ from r²SCAN, without spin–orbit coupling, on the host's own cell, with a k-mesh of 3×3×3, and on the defect's closed shells, with the supercell's 72 sites and one k-point. A closed shell's quasiparticle gives the level with the atoms held, and our own code corrects that for the cell's size, taking its charge as a point. VASP's energy of the relaxation that follows is added where an electron leaves, and subtracted where one arrives. A level that takes several electrons at once is the mean of its steps. These levels weren't converged in the cell's size or checked against measurements, and a d or f level can depend strongly on the functional from which G₀W₀ starts.", "host's_gap_eV": 9.7, "levels": {"(+1/0)": {"r²SCAN's_level_as_percent_of_HSE06's_gap": 55, "G₀W₀'s_level_above_its_valence_band_eV": 5.59, "as_percent_of_its_gap": 58, "steps": [{"from_charge": 0, "to_charge": 1, "G₀W₀'s_level_with_the_atoms_held_eV": 4.04, "r²SCAN's_relaxation_energy_eV": 1.63, "change_in_a_larger_supercell_eV": -0.07}]}, "(0/−2)": {"r²SCAN's_level_as_percent_of_HSE06's_gap": 81, "G₀W₀'s_level_above_its_valence_band_eV": 7.54, "as_percent_of_its_gap": 78, "steps": [{"from_charge": 0, "to_charge": -1, "G₀W₀'s_level_with_the_atoms_held_eV": 9.6, "r²SCAN's_relaxation_energy_eV": 1.73, "change_in_a_larger_supercell_eV": 0.24}, {"from_charge": -2, "to_charge": -1, "G₀W₀'s_level_with_the_atoms_held_eV": 4.7, "r²SCAN's_relaxation_energy_eV": 2.4, "change_in_a_larger_supercell_eV": -0.12}]}}}}, "HSE06": {"method": {"name": "HSE06 supercell at one k-point, with the atoms relaxed from where r²SCAN left them after a search in PBEsol, and also from where the other hybrid did, and from the structures that were supplied afterwards, and corrected for its size, with r²SCAN's changes of energy in a larger supercell of 162 atoms", "program": "Our DFT code, after the semilocal runs in VASP 6.6.1, with our own scripts for the search, the relaxations and the size correction", "known_error": "As it's run here, against 9 measured levels of interstitials (all in Si or Ge), this method was 0.13 eV off on average, or 12% of the gap (28% at worst), where guessing mid-gap is 26% off. Any that it didn't find in the gap (2) count as at its edge. That missed our pass mark, since it lacked over a fifth of the levels. It gave no value for 1 more. As it's run here, against 33 measured levels of 4d and 5d metals on a site (21 in Si or Ge), this method was 0.12 eV off on average, or 10% of the gap (32% at worst), and mostly too high, where guessing mid-gap is 26% off. Any that it didn't find in the gap (6) count as at its edge. That passed our mark. The tests of the method as it's run here weren't blind: the calculation, and our rules for which values count, were refined after results on those cases had been seen, though nothing was fitted to them."}, "values": {"host_band_gap_eV": 7.82, "stable_charges": [2, 1, 0, -2], "transition_levels": [{"charges": "+2/+1", "above_valence_band_eV": 1.0, "below_conduction_band_eV": 6.82}, {"charges": "+1/0", "above_valence_band_eV": 4.34, "below_conduction_band_eV": 3.48}, {"charges": "0/-2", "above_valence_band_eV": 6.37, "below_conduction_band_eV": 1.45}], "capture_of_a_carrier": {"charge_before": 0, "captures": "hole", "zero_phonon_line_eV": 4.34, "relaxation_energy_eV": 1.6, "mean_phonon_energy_meV": 67, "huang_rhys_factor": null, "classical_barrier_to_nonradiative_capture_eV": 1.18, "emission_peak_if_radiative_eV": 2.74, "emission_width_at_300_K_eV": 0.83}}}, "DD-RSH-CAM": {"method": {"name": "DD-RSH-CAM supercell at one k-point, with the atoms relaxed from where r²SCAN left them after a search in PBEsol, and also from where the other hybrid did, and from the structures that were supplied afterwards, and corrected for its size, with r²SCAN's changes of energy in a larger supercell of 162 atoms", "program": "Our DFT code, after the semilocal runs in VASP 6.6.1, with our own scripts for the search, the relaxations and the size correction", "known_error": "As it's run here, against 9 measured levels of interstitials (all in Si or Ge), this method was 0.23 eV off on average, or 20% of the gap (54% at worst), and mostly too high, where guessing mid-gap is 26% off. Any that it didn't find in the gap (2) count as at its edge. That missed our pass mark, since it lacked over a fifth of the levels. It gave no value for 1 more. As it's run here, against 31 measured levels of 4d and 5d metals on a site (21 in Si or Ge), this method was 0.17 eV off on average, or 13% of the gap (32% at worst), and mostly too high, where guessing mid-gap is 25% off. Any that it didn't find in the gap (6) count as at its edge. That passed our mark. It gave no value for 2 more. The tests of the method as it's run here weren't blind: the calculation, and our rules for which values count, were refined after results on those cases had been seen, though nothing was fitted to them."}, "values": {"host_band_gap_eV": 10.96, "stable_charges": [3, 2, 1, 0, -2], "transition_levels": [{"charges": "+3/+2", "above_valence_band_eV": 0.01, "below_conduction_band_eV": 10.95}, {"charges": "+2/+1", "above_valence_band_eV": 3.06, "below_conduction_band_eV": 7.91}, {"charges": "+1/0", "above_valence_band_eV": 6.84, "below_conduction_band_eV": 4.13}, {"charges": "0/-2", "above_valence_band_eV": 8.88, "below_conduction_band_eV": 2.08}], "capture_of_a_carrier": {"charge_before": 0, "captures": "hole", "zero_phonon_line_eV": 6.84, "relaxation_energy_eV": 1.64, "mean_phonon_energy_meV": 71, "huang_rhys_factor": null, "classical_barrier_to_nonradiative_capture_eV": 4.12, "emission_peak_if_radiative_eV": 5.2, "emission_width_at_300_K_eV": 0.86}}}}, "formation_energy_from_the_elements_in_mid_gap": {"about": "The guest comes from its element at 0 K, and any atom that it replaces returns to its own, so no compound limits their chemical potentials. The Fermi level is in the middle of HSE06's gap, and each method has its own lowest charge there. The elements have r²SCAN's structures and magnetic orders in each method, but for weak moments and moves worth under 0.05 eV, and any change that r²SCAN found in a larger supercell is added in each. Unless it's noted otherwise, the r²SCAN and rev-vdW-DF2 values are VASP's, shifted by our DFT code's difference from it on single points in r²SCAN. The HSE06 value comes from the same code and supercells as its levels, with no dispersion forces. The rev-vdW-DF2 value comes from single points in VASP on r²SCAN's structures and spins, at each charge within 0.5 eV of the lowest in r²SCAN. HSE06's and rev-vdW-DF2's formation energies haven't been checked against measurements. HSE06's value rests on elemental Pd, and a hybrid is poorly suited to a metal with partly filled d bands.", "r²SCAN": {"program": "VASP, shifted towards our DFT code", "charge": 1, "energy_eV": 3.55}, "HSE06": {"program": "our DFT code", "charge": 1, "energy_eV": 3.2, "by_charge_with_fermi_level_at_valence_band_top_eV": {"+2": -1.71, "+1": -0.71, "0": 3.63, "−2": 16.38}}, "rev-vdW-DF2": {"program": "VASP, shifted towards our DFT code", "charge": 1, "energy_eV": 3.7}, "agreement": {"on_the_sign": "they agree", "spread_eV": 0.5, "spread_as_percent_of_the_mean_size": 14}}, "explaining_quantities": {"about": "These are for the first supercell, and the charges that came out stable, except those whose energy is only an estimate. Each functional relaxes from the last one's structure, and stops once it's predicted to gain under 8 meV more (16 in r²SCAN, after its first step), so distances may be a few hundredths of an Å off its own minimum, or still the last one's. One k-point can split bonds that should be equal, by as much as 6% for a soft centre in a narrow gap, and so a splitting of that size doesn't show a real distortion. A guest's move off its site may be false too. Orbitals are Kohn–Sham ones at the supercell's one k-point, which misses the band edges, and count from that functional's own valence-band top with no correction for the cell's charge, so they aren't transition levels. The nearest atoms needn't all be bonded.", "host_band_edges_on_r²SCAN's_structure_with_the_mean_potentials_aligned": {"r²SCAN": {"valence_band_top_eV": 0.0, "conduction_band_bottom_eV": 6.6}, "HSE06": {"valence_band_top_eV": -0.89, "conduction_band_bottom_eV": 6.9}}, "host_static_permittivity_in_r²SCAN_principal_values": [4.4, 4.4, 4.6], "r²SCAN": {"moments_and_shares": "within VASP's atomic spheres", "by_charge": {"+2": {"nearest_atoms_Å": {"O": [2.13, 2.13, 2.25, 2.35, 2.35, 2.58]}, "largest_move_of_a_host_atom_Å": 0.35, "the_cell's_moment_μB": 2, "moment_on_the_guest_μB": 1.43, "highest_filled_orbital": {"eV": 0.06, "percent_on_the_guest": 46}, "lowest_empty_orbital": {"eV": 1.21, "percent_on_the_guest": 78}}, "+1": {"nearest_atoms_Å": {"O": [2.13, 2.13, 2.54, 2.55, 2.64, 2.65]}, "largest_move_of_a_host_atom_Å": 0.36, "the_cell's_moment_μB": 1, "moment_on_the_guest_μB": 0.84, "highest_filled_orbital": {"eV": 2.0, "percent_on_the_guest": 92}, "lowest_empty_orbital": {"eV": 3.45, "percent_on_the_guest": 85}}, "0": {"nearest_atoms_Å": {"O": [2.07, 2.17], "Si": [2.42, 2.72]}, "largest_move_of_a_host_atom_Å": 0.57, "the_cell's_moment_μB": 0, "highest_filled_orbital": {"eV": 3.45, "percent_on_the_guest": 86}, "lowest_empty_orbital": {"eV": 6.46, "percent_on_the_guest": 42}}, "-2": {"nearest_atoms_Å": {"O": [2.1, 2.72], "Si": [2.16, 2.2]}, "largest_move_of_a_host_atom_Å": 3.11, "the_cell's_moment_μB": 0, "highest_filled_orbital": {"eV": 2.73, "percent_on_the_guest": 80}, "lowest_empty_orbital": {"eV": 6.32, "percent_on_the_guest": 46}}}}, "HSE06": {"moments_and_shares": "Hirshfeld's and Voronoi's, in our DFT code", "by_charge": {"+2": {"nearest_atoms_Å": {"O": [2.1, 2.12, 2.23, 2.33, 2.34, 2.55]}, "largest_move_of_a_host_atom_Å": 0.33, "the_cell's_moment_μB": 2, "moment_on_the_guest_μB": 1.48, "highest_filled_orbital": {"eV": 0.01, "percent_on_the_guest": 31}, "lowest_empty_orbital": {"eV": 2.77, "percent_on_the_guest": 76}}, "+1": {"nearest_atoms_Å": {"O": [2.12, 2.12, 2.53, 2.54, 2.62, 2.64]}, "largest_move_of_a_host_atom_Å": 0.35, "the_cell's_moment_μB": 1, "moment_on_the_guest_μB": 0.82, "highest_filled_orbital": {"eV": 1.72, "percent_on_the_guest": 84}, "lowest_empty_orbital": {"eV": 5.3, "percent_on_the_guest": 76}}, "0": {"nearest_atoms_Å": {"O": [2.29, 2.31, 2.6, 2.64, 2.76, 2.83], "Si": [2.64, 2.64]}, "largest_move_of_a_host_atom_Å": 0.43, "the_cell's_moment_μB": 0, "highest_filled_orbital": {"eV": 3.88, "percent_on_the_guest": 83}, "lowest_empty_orbital": {"eV": 7.7, "percent_on_the_guest": 21}}, "-2": {"nearest_atoms_Å": {"O": [2.09, 2.73], "Si": [2.18, 2.19]}, "largest_move_of_a_host_atom_Å": 3.12, "the_cell's_moment_μB": 0, "highest_filled_orbital": {"eV": 2.93, "percent_on_the_guest": 64}, "lowest_empty_orbital": {"eV": 7.57, "percent_on_the_guest": 30}}}}, "DD-RSH-CAM": {"moments_and_shares": "Hirshfeld's and Voronoi's, in our DFT code", "by_charge": {"+3": {"nearest_atoms_Å": {"O": [1.92, 1.92, 2.17, 2.17, 2.31, 2.32]}, "largest_move_of_a_host_atom_Å": 0.5, "the_cell's_moment_μB": 1, "moment_on_the_guest_μB": 0.79, "highest_filled_orbital": {"eV": -0.1, "percent_on_the_guest": 0}, "lowest_empty_orbital": {"eV": 4.65, "percent_on_the_guest": 56}}, "+2": {"nearest_atoms_Å": {"O": [2.11, 2.11, 2.28, 2.3, 2.35, 2.4]}, "largest_move_of_a_host_atom_Å": 0.34, "the_cell's_moment_μB": 2, "moment_on_the_guest_μB": 1.63, "highest_filled_orbital": {"eV": -0.13, "percent_on_the_guest": 0}, "lowest_empty_orbital": {"eV": 6.79, "percent_on_the_guest": 82}}, "+1": {"nearest_atoms_Å": {"O": [2.13, 2.13, 2.51, 2.52, 2.59, 2.6]}, "largest_move_of_a_host_atom_Å": 0.35, "the_cell's_moment_μB": 1, "moment_on_the_guest_μB": 0.87, "highest_filled_orbital": {"eV": 1.71, "percent_on_the_guest": 82}, "lowest_empty_orbital": {"eV": 9.54, "percent_on_the_guest": 71}}, "0": {"nearest_atoms_Å": {"O": [2.34, 2.36, 2.52, 2.54, 2.87, 2.92], "Si": [2.63, 2.67]}, "largest_move_of_a_host_atom_Å": 0.49, "the_cell's_moment_μB": 0, "highest_filled_orbital": {"eV": 4.26, "percent_on_the_guest": 84}, "lowest_empty_orbital": {"eV": 11.0, "percent_on_the_guest": 17}}, "-2": {"nearest_atoms_Å": {"O": [2.1, 2.7], "Si": [2.17, 2.17]}, "largest_move_of_a_host_atom_Å": 3.14, "the_cell's_moment_μB": 0, "highest_filled_orbital": {"eV": 3.57, "percent_on_the_guest": 57}, "lowest_empty_orbital": {"eV": 10.89, "percent_on_the_guest": 29}}}}}, "structure": {"host": {"relaxed_in": "r²SCAN", "relaxed_by": "our DFT code", "cell": {"a": 4.92, "c": 5.416}, "sites": [["Si", "3a", 0.4689, 0, "2/3"], ["O", "6c", 0.1439, 0.7308, 0.5489]], "starting_structure": "a measured one from the Crystallography Open Database"}, "defect_in_r²SCAN": {"supercell_vectors_Å": [[-4.92, -8.521, 0.0], [-9.839, 0.0, 0.0], [0.0, 0.0, -10.832]], "the_16_nearest_atoms_from_the_guest_by_charge_Å": {"+2": [["O", 0.22, 2.09, 0.38], ["O", 0.2, -2.12, -0.14], ["O", -1.62, -0.78, -1.35], ["O", 1.25, 1.03, -1.7], ["O", -1.6, 0.71, 1.57], ["O", 1.25, -1.09, 1.97], ["Si", -1.29, -2.33, -0.85], ["Si", -1.28, 2.25, 1.1], ["Si", 1.34, 2.44, -0.81], ["Si", 1.32, -2.45, 1.06], ["Si", 2.19, -0.07, -2.54], ["O", -2.26, 2.69, -0.09], ["O", 3.16, -0.67, -1.39], ["Si", 2.19, 0.02, 2.76], ["O", 1.18, -1.19, -3.1], ["O", 3.14, 0.63, 1.6]], "+1": [["O", -0.13, 2.11, 0.25], ["O", -0.11, -2.11, -0.27], ["O", 0.96, -1.24, 2.0], ["O", 0.98, 1.25, -2.0], ["O", -2.03, -0.74, -1.52], ["O", -2.05, 0.76, 1.5], ["Si", 0.97, -2.49, 0.93], ["Si", 0.96, 2.49, -0.94], ["Si", -1.64, -2.2, -0.93], ["Si", -1.65, 2.22, 0.92], ["O", 2.73, -0.63, -1.48], ["O", 2.74, 0.61, 1.49], ["Si", 1.84, -0.03, 2.67], ["Si", 1.85, 0.03, -2.67], ["O", 0.84, 1.09, 3.26], ["O", 0.84, -1.08, -3.28]], "0": [["O", -0.15, 2.03, 0.41], ["O", -0.24, -2.14, -0.28], ["Si", 0.84, 2.04, -0.98], ["Si", -1.73, 1.9, 0.89], ["O", -2.25, 0.51, 1.52], ["O", 0.98, 1.11, -2.34], ["O", 0.97, -1.58, 2.08], ["O", -2.2, -0.96, -1.61], ["Si", 0.84, -2.64, 0.86], ["Si", -1.73, -2.35, -0.95], ["O", 2.75, 0.31, 1.47], ["Si", 1.8, -0.29, 2.63], ["O", 2.67, -0.87, -1.63], ["O", 2.33, 2.25, -0.35], ["Si", 1.79, -0.21, -2.83], ["O", 0.82, 0.84, 3.23]], "-2": [["O", 1.93, 0.78, 0.27], ["Si", -0.48, -2.03, 0.57], ["Si", -1.83, 0.18, -1.2], ["O", 0.98, -2.18, 1.31], ["O", 2.0, -0.45, -1.96], ["O", -1.18, 0.86, -2.58], ["O", -2.85, 1.3, -0.57], ["O", -0.71, 0.91, 3.02], ["O", -1.35, 2.7, 1.19], ["O", 1.2, 2.4, 1.9], ["O", -0.52, -3.2, -0.58], ["Si", 3.04, 0.57, -1.14], ["Si", 2.16, 2.46, 0.45], ["Si", -0.3, 2.35, 2.38], ["O", -1.54, -2.47, 1.72], ["O", -2.78, -1.02, -1.79]]}}}, "notes": {"on all the methods": ["Charges from +4 to −2 were calculated, in a supercell of 72 atoms whose images lie 9.8 Å apart. There, at one mean-value k-point, away from Γ, VASP relaxed 110 defect structures with PBEsol, and then, with r²SCAN, the best at each charge that the defect held. A relaxation stops, often at its first step in the second functional, once it is predicted to gain under 4 meV more in the first or 8 meV in the second (16 after its first step), and that gain is counted. One that runs out of steps may have up to 50 meV left. The size correction (after Kumagai and Oba) uses a static permittivity of 4.4 to 4.6 by axis. Of the structures in PBEsol, 60 began from random places, at charges of +2, +1, 0, −1 and −2. Where PBEsol left other forms near the best there, the lowest few were relaxed in r²SCAN too. Last, ten in PBEsol began from the best structure of a nearby charge. That stage, with its finds carried to nearby charges, lowered the first supercell's own state by 0.29 eV at +1. Since the first supercell's size can decide between close structures, nine more of them, at charges of +2, 0, −1 and −2, were relaxed in r²SCAN in a larger one too. For the charge 0 such a structure lies 0.11 eV (1% of HSE06's gap) below the earlier choice there, and 0.04 eV below it in the first supercell. It takes that one's place in both cells. Unless it was supplied later, a structure that was replaced didn't go on to the hybrids, in which it could be the lower. After all that, one more structure was supplied, since other runs of ours suggested a lower state or a further stable charge. At −2 there was one that we had reached by relaxations, at this charge or others, from a starting structure with the guest in a host atom's place and that atom beside it. That one was relaxed in r²SCAN in the first supercell and, if it was sound there, in the larger one, which decides. That lowered r²SCAN's own state by 1.07 eV at −2. Each form that we had reached so was also tried in PBEsol at any nearby charge where it seemed promising, and only the best were supplied.", "But for what was supplied, only its likeliest places and some random ones were calculated, so a lower one may have been missed.", "A guest that takes a host atom's site, and leaves that atom between the others, can count as this defect too, but the search often misses such forms. The values aren't compared with those of the two as separate defects, which may cost less.", "Only the nearest neighbours are listed, so longer bonds may be left out.", "Every value leaves out spin–orbit coupling, which in r²SCAN hardly changes the host's gap.", "The host was relaxed with its symmetry kept. On a coarser k-mesh that both codes took, VASP's gap with the supercell's PAW files differs from our DFT code's in HSE06 by −0.005 eV (−0.1%), and in DD-RSH-CAM by −0.001 eV (+0.0%).", "DD-RSH-CAM's share of exact exchange comes from the electronic permittivity in r²SCAN, and wasn't made self-consistent. Fitted to the screening in the random-phase approximation on r²SCAN's bands, its inverse range is 1.42 Å⁻¹.", "The search can still miss a lower structure. In 91 settled defects of a random sample, twelve further random starting structures at each charge that they held lowered the least energy at some Fermi level by over 0.1 eV in 11, in r²SCAN's first supercell. The median of those falls was 0.4 eV (17% of the gap), and the largest 1.9 eV. Counting unstable charges too, 27 of 424 states fell by over 0.1 eV. This record's values include no such further random structures.", "At a charge of +1, the stage with random starts replaced the search's earlier state, for a gain of under 0.5 eV. That earlier state didn't go on to any larger supercell or hybrid, where it could be the lower. ", "To scale any error here, 0.1 eV is 1.3% of this crystal's gap in HSE06. The tests and other runs of ours that the methods' notes cite mostly used earlier builds of the programs."], "on r²SCAN": ["Aligned by the mean electrostatic potential, HSE06's valence-band top lies 0.89 eV below r²SCAN's, and its conduction-band bottom 0.30 eV above r²SCAN's, whose gap is 6.60 eV with the supercell's settings. Unless it is said below, a deep level stays put while those edges move, so its depth changes by that edge's shift.", "With r²SCAN, VASP also relaxed the states that are stable or nearly so in a larger supercell, of 162 atoms whose images lie 13.8 Å apart, and corrected them likewise. That changed their energies by +0.09 eV at +2, +0.03 eV at +1, −0.04 eV at 0, +0.19 eV at −1 and +0.07 eV at −2. The results include those changes, while the structures and the relaxation that follows a capture are the first cell's. Any other charge takes the change of the nearest one that was repeated, or of that one's earlier structure where the larger cell chose another. Counting from the valence-band top, and with the structures that the larger cell chose, the first cell alone gave (+2/+1) at 1.30 eV; (+1/0) at 4.32 eV; (0/−2) at 6.22 eV.", "The level (0/−2) takes more than one electron at once (negative U), and there the charge −1 lies 0.39 eV higher.", "At a charge of +2, with two unpaired electrons and 73% of the atoms' spin on one Pd, it has 6 O at 2.13 to 2.58 Å. At a charge of +1, with one unpaired electron and 84% of the atoms' spin on one Pd, it has 4 O at 2.13 to 2.55 Å. At a charge of 0, it has 2 O at 2.07 to 2.17 Å and 1 Si at 2.42 Å. At a charge of −2, it has 1 O at 2.10 Å and 2 Si at 2.16 to 2.20 Å, and one O atom has moved 3.1 Å off its site.", "Of that relaxation, 0.40 eV is the correction for the cell's size, mostly for the ions' polarisation beyond it. The motion and its forces are only those within the cell. By the forces that set off that motion, the phonons' mean energy is 60 meV, and so the Huang–Rhys factor is 27. That makes the band 0.74 eV wide at half its height in the cold, and 0.81 eV at 300 K. The two states' parabolas cross 1.1 eV up, which is the classical barrier to capture without light. Any error in HSE06's gap passes into these energies. Stiff modes rule the phonons' mean energy, so the Huang–Rhys factor is a lower bound. This isn't the light of a transition within Pd's own d or f shells, which wasn't calculated. The hole is taken from its band's edge, though by this method it first traps itself in this crystal, by 0.68 eV, which would lower the zero-phonon line by as much. In our tests of an earlier version of this method in GaN, emission peaks were 0.15 to 0.9 eV too low, or 4 to 26% of its gap.", "Where Pd has a partly filled d or f shell, its levels are less sure, since r²SCAN misplaces such a shell.", "With the Fermi level at the valence-band top, the formation energy is 1.72 eV at a charge of +4. By these runs that charge is never stable, and in a larger cell the defect may not keep it.", "With the Fermi level less than 0.79 eV above the valence-band top its energy is below zero, so it would form until it had pushed the Fermi level back.", "The size correction reaches 4.3 eV in the first supercell, so the energy at a charge of +3 and +2 is less sure. HSE06 often makes so wide a gap too narrow, by a few tenths of an eV or, in the widest, by over 2 eV, so levels may lie further from one edge or both than is given, and one just inside the true gap may be missed. The edges' error also passes into the formation energies of charged states, and of those with a shallow or localised carrier.", "The chemical potentials rest on energies at 0 K in r²SCAN, by our DFT code, of the elements, the host and any competing phases, each relaxed within its symmetry and searched for lower magnetic states in small cells. Those phases were picked from lists of known and predicted crystals by earlier calculations and learned potentials' estimates, so one may have been missed. Unmeasured cells that seem to be only the host with a little of the guest weren't counted."], "on HSE06": ["Our DFT code then relaxed the perfect cell and eleven of the defect's structures in HSE06, on the same lattice. The perfect cell's atoms moved by up to 0.02 Å, which gained 0.04 eV, and the defect's structures were given the same moves beforehand. The valence-band top and the gap of 7.82 eV are HSE06's by our DFT code for the crystal's own cell, whose atoms were relaxed likewise, but on a k-mesh and with its symmetry kept. That widened the gap by 0.03 eV.", "At each structure's end our DFT code searched for a lower electronic state, with the net spin free. The atoms were held in that search, so it can miss a state that is lower only once they have moved. At a charge of +4 it found a state 0.33 eV lower, with a net moment of 0.0 μB, which isn't counted, since a carrier is in a band or a wide orbital there, which gains too much by exchange with itself in so small a cell.", "At a charge of 0 the defect was also relaxed from the structure and spin that it has in DD-RSH-CAM, which gave the state that counts, whose gain on relaxing is from there. At a charge of −1 the defect was also relaxed from the structure and spin that it has in DD-RSH-CAM, which gave no clearly lower state that it holds tightly. Last, this hybrid relaxed the defect straight from each supplied structure. At −2 that gave the state that counts, whose gain on relaxing is from there.", "With r²SCAN, VASP also relaxed the states that are stable or nearly so in a larger supercell, of 162 atoms whose images lie 13.8 Å apart, and corrected them likewise. That changed their energies by +0.09 eV at +2, +0.03 eV at +1, −0.04 eV at 0, +0.19 eV at −1 and +0.07 eV at −2. HSE06 wasn't run in that cell, and its energies at those charges are given the same changes. Any other charge takes the change of the nearest one that was repeated, or of that one's earlier structure where the larger cell chose another.", "As the Fermi level rises through the gap, the defect's charge goes from +2 to +1, then 0, then −2. (+2/+1) lies 1.00 eV above the valence-band top and 6.82 eV below the conduction-band bottom. (+1/0) lies 4.34 eV above the valence-band top and 3.48 eV below the conduction-band bottom. (0/−2) lies 6.37 eV above the valence-band top and 1.45 eV below the conduction-band bottom. It takes more than one electron at once (negative U), and there the charge −1 lies 0.46 eV higher.", "At a charge of +2, with two unpaired electrons and 74% of the atoms' spin on one Pd, it has 6 O at 2.10 to 2.55 Å. At a charge of +1, with one unpaired electron and 83% of the atoms' spin on one Pd, it has 4 O at 2.12 to 2.54 Å. At a charge of 0, it has 5 O at 2.29 to 2.76 Å and 2 Si at 2.64 Å. At a charge of −2, it has 1 O at 2.09 Å and 2 Si at 2.18 Å, and one O atom has moved 3.1 Å off its site.", "The defect's own relaxation in HSE06 gained 0.11 eV at +4, 0.08 eV at +3, 0.01 eV at +2, 0.01 eV at +1, 0.09 eV at 0, 0.02 eV at −1 and 0.02 eV at −2.", "At a charge of 0 the defect can capture a hole from the valence-band top, which frees 4.34 eV. The atoms then move, by 6.0 amu^½ Å in mass-weighted distance, and give 1.60 eV to phonons, so the emission peaks at 2.74 eV. Of that relaxation, 0.42 eV is the correction for the cell's size, mostly for the ions' polarisation beyond it. The motion and its forces are only those within the cell. By the forces that set off that motion, the phonons' mean energy is 67 meV. That makes the band 0.77 eV wide at half its height in the cold, and 0.83 eV at 300 K. The two states' parabolas cross 1.2 eV up, which is the classical barrier to capture without light. Any error in HSE06's gap passes into these energies. Stiff modes rule the phonons' mean energy, and far softer ones the atoms' motion, so that Huang–Rhys factor can't be trusted. This isn't the light of a transition within Pd's own d or f shells, which wasn't calculated. This hybrid's light, as it's calculated here, wasn't checked against measurement.", "Where Pd has a partly filled d or f shell, its levels are less sure, since its starting structures and spins come mostly from semilocal functionals, and a hybrid too can misplace such a shell.", "HSE06 often makes so wide a gap too narrow, by a few tenths of an eV or, in the widest, by over 2 eV, so levels may lie further from one edge or both than is given, and one just inside the true gap may be missed."], "on DD-RSH-CAM": ["Our DFT code then relaxed the perfect cell and eleven of the defect's structures in DD-RSH-CAM, on the same lattice. The perfect cell's atoms moved by up to 0.10 Å, which gained 1.10 eV, and the defect's structures were given the same moves beforehand. The valence-band top and the gap of 10.96 eV are DD-RSH-CAM's by our DFT code for the crystal's own cell, whose atoms were relaxed likewise, but on a k-mesh and with its symmetry kept. That widened the gap by 0.13 eV. DD-RSH-CAM's share of exact exchange falls from 100% at short range to 42% at long range, which is the inverse of the crystal's electronic permittivity, and is half way between at 0.3 Å.", "At each structure's end our DFT code searched for a lower electronic state, with the net spin free. The atoms were held in that search, so it can miss a state that is lower only once they have moved. For the states that count it found none more than 0.03 eV lower.", "At a charge of 0 the defect was also relaxed from the structure and spin that it has in HSE06, which gave no clearly lower state that it holds tightly. At a charge of −1 the defect was also relaxed from the structure and spin that it has in HSE06, which gave no clearly lower state that it holds tightly. Last, this hybrid relaxed the defect straight from each supplied structure. At −2 that gave the state that counts, whose gain on relaxing is from there.", "With r²SCAN, VASP also relaxed the states that are stable or nearly so in a larger supercell, of 162 atoms whose images lie 13.8 Å apart, and corrected them likewise. That changed their energies by +0.09 eV at +2, +0.03 eV at +1, −0.04 eV at 0, +0.19 eV at −1 and +0.07 eV at −2. DD-RSH-CAM wasn't run in that cell, and its energies at those charges are given the same changes. Any other charge takes the change of the nearest one that was repeated, or of that one's earlier structure where the larger cell chose another.", "As the Fermi level rises through the gap, the defect's charge goes from +3 to +2, then +1, then 0, then −2. (+3/+2) lies 0.01 eV above the valence-band top and 10.95 eV below the conduction-band bottom. (+2/+1) lies 3.06 eV above the valence-band top and 7.91 eV below the conduction-band bottom. (+1/0) lies 6.84 eV above the valence-band top and 4.13 eV below the conduction-band bottom. (0/−2) lies 8.88 eV above the valence-band top and 2.08 eV below the conduction-band bottom. It takes more than one electron at once (negative U), and there the charge −1 lies 0.45 eV higher.", "That puts (+2/+1) 6.56 eV, (+1/0) 3.54 eV and (0/−2) 1.52 eV below HSE06's conduction-band bottom.", "At a charge of +2, with two unpaired electrons and 82% of the atoms' spin on one Pd, it has 6 O at 2.11 to 2.40 Å. At a charge of +3, with one unpaired electron and 74% of the atoms' spin on one Pd, it has 6 O at 1.92 to 2.32 Å. At a charge of +1, with one unpaired electron and 87% of the atoms' spin on one Pd, it has 5 O at 2.13 to 2.59 Å. At a charge of 0, it has 4 O at 2.34 to 2.54 Å and 2 Si at 2.63 to 2.67 Å. At a charge of −2, it has 1 O at 2.10 Å and 2 Si at 2.17 Å, and one O atom has moved 3.1 Å off its site.", "The defect's own relaxation in DD-RSH-CAM gained 1.40 eV at +4, 0.34 eV at +3, 0.16 eV at +2, 0.08 eV at +1, 0.36 eV at 0, 0.21 eV at −1 and 0.32 eV at −2.", "At a charge of 0 the defect can capture a hole from the valence-band top, which frees 6.84 eV. The atoms then move, by 6.1 amu^½ Å in mass-weighted distance, and give 1.64 eV to phonons, so the emission peaks at 5.20 eV. Of that relaxation, 0.43 eV is the correction for the cell's size, mostly for the ions' polarisation beyond it. The motion and its forces are only those within the cell. By the forces that set off that motion, the phonons' mean energy is 71 meV. That makes the band 0.80 eV wide at half its height in the cold, and 0.86 eV at 300 K. The two states' parabolas cross 4.1 eV up, which is the classical barrier to capture without light. Any error in DD-RSH-CAM's gap passes into these energies. Stiff modes rule the phonons' mean energy, and far softer ones the atoms' motion, so that Huang–Rhys factor can't be trusted. This isn't the light of a transition within Pd's own d or f shells, which wasn't calculated. This hybrid's light, as it's calculated here, wasn't checked against measurement.", "Where Pd has a partly filled d or f shell, its levels are less sure, since its starting structures and spins come mostly from semilocal functionals, and a hybrid too can misplace such a shell. That near the valence-band top, and at so high a charge, (+3/+2) may not lie in the gap at all, given the error of the correction for the cell's size.", "In the study in r²SCAN, the last hole at a charge of +3 is bound hardly more deeply, if at all, than one that traps itself in the perfect crystal, which gains 0.68 eV with its self-interaction avoided. So it may belong or pass to the host, and that charge may not be stable. In our tests on oxides of Zn, Cd or main-group metals, DD-RSH-CAM's gap was usually wider than the measured one, in nine of them by 0.7 eV on average. So this gap may be too wide, and levels may lie nearer one edge or both than is given."]}, "run_times": ["HSE06 single point, with a search for lower states, in our DFT code, 2 runs (72 to 73 atoms): 142 to 580 s each on 8 vCPUs (AMD EPYC, Intel Xeon).", "HSE06 relaxation, with a search for lower states, in our DFT code, 4 runs (72 to 73 atoms): 133 to 794 s each on 8 vCPUs (AMD EPYC, Intel Xeon).", "HSE06 band edges of the host in our DFT code (9 atoms): 10 s on 16 vCPUs (AMD EPYC).", "HSE06 relaxation of the host's own cell in our DFT code (9 atoms): 19 s on 8 vCPUs (AMD EPYC).", "HSE06 band edges of the host in our DFT code (9 atoms): 29 s on 8 vCPUs (Intel Xeon).", "HSE06 relaxation, with a search for lower states, in our DFT code, 5 runs (73 atoms): 17 to 37 s each on one H200.", "HSE06 relaxation, with a search for lower states, in our DFT code, 4 runs (73 atoms): 17 to 25 s each on one H100.", "DD-RSH-CAM single point, with a search for lower states, in our DFT code, 2 runs (72 to 73 atoms): 212 to 708 s each on 8 vCPUs (AMD EPYC).", "DD-RSH-CAM relaxation, with a search for lower states, in our DFT code, 4 runs (72 to 73 atoms): 233 to 2,029 s each on 8 vCPUs (AMD EPYC, Intel Xeon).", "DD-RSH-CAM band edges of the host in our DFT code (9 atoms): 22 s on 16 vCPUs (AMD EPYC).", "DD-RSH-CAM relaxation of the host's own cell in our DFT code (9 atoms): 56 s on 8 vCPUs (AMD EPYC).", "DD-RSH-CAM band edges of the host in our DFT code (9 atoms): 30 s on 8 vCPUs (AMD EPYC).", "DD-RSH-CAM relaxation, with a search for lower states, in our DFT code, 7 runs (72 to 73 atoms): 23 to 63 s each on one H200.", "DD-RSH-CAM relaxation, with a search for lower states, in our DFT code, 3 runs (73 atoms): 26 to 42 s each on one H100.", "HSE06 single point of a reference in our DFT code (1 atoms): 21 s on 8 vCPUs (AMD EPYC).", "r²SCAN single point, with a search for lower states, in our DFT code, 5 runs (72 to 73 atoms): 26 to 111 s each on 8 vCPUs (AMD EPYC, AMD EPYC 9755, Intel Xeon).", "r²SCAN single point of a reference in our DFT code (1 atoms): 3 s on 8 vCPUs (AMD EPYC).", "G₀W₀ of the host in our DFT code (9 atoms): 6 s on 16 vCPUs (AMD EPYC).", "G₀W₀ of a doped supercell in our DFT code, 2 runs (73 atoms): 78 to 434 s each on 16 vCPUs (AMD EPYC 9755, Intel Xeon)."]}